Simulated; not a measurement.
{"formula": "Fe4(PO4)3(OH)3", "space_group": "C2/c", "property": "Bader charges", "method": {"name": "r²SCAN+U (U = 2.5 eV on Fe), with Bader's analysis of the density", "program": "our DFT code", "known_error": "In our tests on over 100 crystals, our DFT code's and VASP's mean charges of an element differed by 0.01 e in the median, and by about 0.3 e at most, in perchlorates, where our DFT code's match a calculation with all the electrons."}, "notes": ["Sites are numbered by element in the order of the structure's list, and are given only where an element's atoms differ by 0.05 e or more.", "A Bader charge is not an oxidation state: in a salt it's usually smaller, and in an alloy it also counts how the atoms share the space.", "Our own script averages the atoms' charges, and gives any maximum of the density on a bond between two like atoms of a non-metal or metalloid to those atoms.", "The remaining notes are on the crystal's structure and ground state.", "In our tests on oxides, the gap in r²SCAN with a U missed measured ones by 0.5 eV on average, and was about as often too wide as too narrow.", "r²SCAN+U can choose the wrong magnetic order, or give one to a crystal that really has none."], "structure": {"cell": {"a": 19.592, "b": 7.443, "c": 7.459, "beta": 102.51}, "sites": [["Fe", "8f", 0.0768, 0.2234, 0.158], ["Fe", "8f", 0.1692, 0.4871, 0.8562], ["H", "4e", 0, -0.0054, 0.25], ["H", "8f", 0.206, 0.2957, 0.1277], ["P", "4e", 0, 0.6172, 0.25], ["P", "8f", 0.1696, 0.1382, 0.5891], ["O", "4e", 0, 0.1251, 0.25], ["O", "8f", 0.0216, 0.2618, 0.9165], ["O", "8f", 0.0627, 0.4954, 0.2351], ["O", "8f", 0.1142, 0.004, 0.6148], ["O", "8f", 0.1394, 0.2593, 0.421], ["O", "8f", 0.1645, 0.3722, 0.1022], ["O", "8f", 0.1905, 0.26, 0.7581], ["O", "8f", 0.2341, 0.0408, 0.5548]], "relaxed_in": "r²SCAN+U (U = 2.5 eV on Fe)", "starting_structure": "a measured one from the Crystallography Open Database"}, "values": {"mean_charges_e": {"Fe": 2.03, "H": 0.62, "P": 3.91, "O": -1.45}, "charges_of_unlike_sites_e": {"O1": -1.21, "O2": -1.5, "O3": -1.51, "O4": -1.49, "O5": -1.5, "O6": -1.26, "O7": -1.49, "O8": -1.49}, "mean_basin_volumes_Å3": {"Fe": 7.7, "H": 2.0, "P": 2.7, "O": 14.7}}, "ground_state": {"method": "r²SCAN+U", "program": "our DFT code", "energy_above_hull_meV_per_atom": 0, "magnetic_order": "antiferromagnetic"}, "run_times": {"this_property": ["Our DFT code, r²SCAN+U single point with Bader charges (50 atoms, 75 k-points, spin-polarised): 5.1 min on 16 vCPUs (Intel Xeon)."]}}